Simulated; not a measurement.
{"formula": "RuSb2Te", "space_group": "Immm", "property": "Bader charges", "method": {"name": "r²SCAN+rVV10, with Bader's analysis of the density", "program": "our DFT code", "known_error": "In our tests on over 100 crystals, our DFT code's and VASP's mean charges of an element differed by 0.01 e in the median, and by about 0.3 e at most, in perchlorates, where our DFT code's match a calculation with all the electrons."}, "notes": ["A Bader charge is not an oxidation state: in a salt it's usually smaller, and in an alloy it also counts how the atoms share the space.", "Our own script averages the atoms' charges, and gives any maximum of the density on a bond between two like atoms of a non-metal or metalloid to those atoms.", "Electrons between the atoms, as in an electride, count as an atom's unless the density has a maximum there.", "The values leave out spin–orbit coupling."], "caution": "The crystal's structure or ground state is in some doubt; see the notes after the results.", "values": {"mean_charges_e": {"Ru": -0.36, "Sb": 0.15, "Te": 0.06}, "mean_basin_volumes_Å3": {"Ru": 18.9, "Sb": 26.5, "Te": 28.1}}, "structure": {"cell": {"a": 9.224, "b": 9.344, "c": 9.351}, "sites": [["Ru", "8k", 0.25, 0.25, 0.25], ["Sb", "8m", 0.1541, 0, 0.158], ["Sb", "8n", 0.1601, 0.3467, 0], ["Te", "8l", 0, 0.3254, 0.3422]], "relaxed_in": "r²SCAN+rVV10", "starting_structure": "a calculated one from the Alexandria database"}, "ground_state": {"method": "r²SCAN+rVV10", "program": "our DFT code", "energy_above_hull_meV_per_atom": 55, "magnetic_order": "none"}, "notes_on_the_results": {"notes": ["The remaining notes are on the crystal's structure and ground state.", "The crystal lies 55 meV per atom above another structure of this formula, one from our own calculations in space group P-1.", "The ground state's bands, in r²SCAN+rVV10, touch or overlap only slightly, and that functional can close a real gap."]}, "run_times": {"this_property": ["Our DFT code, r²SCAN+rVV10 single point with Bader charges (16 atoms, 6×6×6 k-mesh): 19 s on 16 vCPUs (AMD EPYC)."]}}